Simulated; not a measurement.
{"material": "amorphous SiO₂/largely crystalline HfO₂ with an oxide layer of 50% Mg and 50% Tm, at 3.6×10¹⁴ cations/cm²", "family": "thinner and thicker dipole layers between amorphous silica and largely crystalline hafnia", "design": {"dopant": "Mg", "codopant": "Tm", "share": 50, "cations": 4}, "added_cations_1e14_per_cm2": {"Mg": 1.81, "Tm": 1.81}, "method": "Learned potentials made this structure. NEP89 quenched the two films, and PET-MAD relaxed them, and then, with every mass set to 25 u, melted the middle of the stack at 5000 K, held it at 3200 K for 4.5 ps, cooled it to 1400 K in 9 ps and then to 100 K, and relaxed it. r²SCAN in our DFT code at 500 eV (PAW, Γ point, dipole correction) then relaxed it for up to 12 steps, towards 0.12 eV/Å. Atoms tagged 0 stayed where the potentials put them, and those tagged 2 moved as one body. The undoped stacks' and crystalline oxides' values were calculated beforehand in our DFT code, with the same PAW files. A threshold shift is the vacuum step of a blank, which is the same stack with a layer of HfO₂, less this stack's. The learned potential is poor for open 4f shells, so it melted Lu in place of Tm, and only the DFT relaxation tells the two apart. There Tm is trivalent, with its 4f electrons held in the core, so their levels are left out of the gap. The blank's layer has as many cations as this one. What HSE06 adds to the blank is taken from a blank with eight. No cell was tested for whether bonds still join the silica to the hafnia.", "check_against_measurements": "At this dose the method failed its check. With La, Al and Y, mean shifts from the blank were 0.165 V off, where predicting no shift gives 0.166, though the three came out in the measured order. From the stack with no layer, which wasn't the check's zero, they were 0.05 V off. The measured values were interpolated or scaled from other doses, and the other elements and quantities are unchecked at this one. Measured with Mg alone, in other stacks: −0.2 V (Ritzenthaler et al., ICICDT 2015) and −0.5 V (Sato et al., VLSI Symposium 2008), both at unknown doses. No measured shift was compared for Tm.", "limits": "There is no silicon channel, gate metal or fixed charge, and the layer was put at the interface by hand. The potentials have no explicit long-range electrostatics. PET-MAD's energies favour large dipoles more than r²SCAN's do, so it probably exaggerates differences between layers. The slab's free faces can set its gap. The melt's height is fixed by an assumed volume for each oxide, which the added thickness mostly repeats.", "note": "This is one small glass. Its step scatters from glass to glass by 0.6 to 1.2 V, depending on the layer, so only the mean of many is a prediction. A state's shares are as our DFT code divides it among the atoms, and another division would give other shares.", "caution": "Some of these results are doubtful; see the notes after them.", "zero_of_the_shifts": "The blank only adds HfO₂ to HfO₂, which should shift nothing, yet its vacuum step lies 0.21 ± 0.05 V from that of the stack with no layer, for an unknown cause. So the zero of these shifts is unsure by about that much, and those from the blank were mostly more negative than the measured ones.", "threshold_shift_of_all_cells_V": {"mean": -0.26, "standard_error": 0.084, "cells": 127, "mean_from_the_stack_with_no_layer": -0.047}, "r2SCAN": {"vacuum_step_hafnia_less_silica_eV": -1.562, "slab_gap_eV": 4.085, "highest_filled_state_shares": {"Si": 0.04, "O": 0.95, "Hf": 0.0, "Mg": 0.01, "Tm": 0.0}, "lowest_empty_state_shares": {"Si": 0.0, "O": 0.4, "Hf": 0.6, "Mg": 0.0, "Tm": 0.0}, "threshold_shift_V": 0.017, "largest_force_left_eV_per_angstrom": 0.086, "dopants": {"Mg": {"effective_coordination_number": 3.56, "oxygen_bond_angstrom": 1.972, "share_of_its_oxygens_on_Si": 0.5, "share_of_its_oxygens_on_Hf": 0.5}, "Tm": {"effective_coordination_number": 5.06, "oxygen_bond_angstrom": 2.175, "share_of_its_oxygens_on_Si": 0.45, "share_of_its_oxygens_on_Hf": 0.64}}, "Si_O_Si_bridges": 42, "oxygens_on_one_Si": 12, "O_O_bonds": 0}, "structure_from_the_learned_potentials": {"cell_angstrom": [10.5, 10.5, 28.0], "elements": "Si O Si Si Si O O O O Si O O Si O O O O O Si O O Si O O Si Si O Si O Si O O O O Si O O Si O Si O O O Si Si O Si Si Si O Si O O O Si O O O O O O O O Si O O O O O Si O O O Hf Hf Hf Hf Hf Hf O Hf O Hf O O O O O Hf Hf O O O O Hf O O O Hf O O O O O Hf O O O O Hf Hf Hf Hf O O O O O O O O Hf O Hf O O O Hf O O O O Hf O O O O Hf O Hf O O Hf O Mg O Tm O O Mg O O Tm", "tags": "111101100011101111100011001001100010010001111001001111000110010000110111121221211111212122211222211112121211212212112211112112211122112222221222111111111", "positions_angstrom": [[0.471, 6.973, 11.312], [1.76, 8.031, 11.071], [4.255, 7.774, 13.035], [2.201, 7.135, 9.729], [8.864, 7.868, 6.632], [7.226, 10.469, 12.489], [1.224, 5.897, 10.257], [5.533, 2.681, 6.97], [7.373, 4.471, 6.33], [2.384, 2.802, 9.185], [0.451, 9.729, 13.46], [9.132, 3.84, 10.638], [4.512, 5.096, 12.056], [10.433, 10.126, 8.86], [5.066, 10.112, 10.786], [9.121, 1.376, 10.096], [9.641, 7.568, 10.552], [3.301, 1.682, 9.97], [8.225, 7.508, 9.757], [9.747, 3.645, 5.681], [7.304, 3.575, 8.774], [9.928, 2.061, 6.061], [5.935, 4.869, 12.713], [1.737, 7.706, 14.974], [4.35, 5.27, 9.09], [6.373, 3.944, 7.48], [2.129, 0.018, 15.02], [0.784, 9.171, 7.848], [3.167, 4.187, 8.97], [2.883, 6.557, 15.311], [10.408, 1.99, 12.333], [6.188, 0.344, 5.951], [8.029, 0.079, 7.796], [1.421, 7.861, 8.534], [10.118, 2.469, 10.833], [2.064, 2.247, 7.722], [4.922, 0.519, 8.303], [2.907, 3.761, 14.27], [10.311, 8.581, 6.711], [8.949, 4.845, 6.462], [3.718, 6.763, 9.169], [2.165, 5.186, 14.81], [0.235, 6.461, 12.802], [8.521, 4.563, 9.313], [4.798, 0.993, 9.872], [1.906, 10.106, 7.165], [2.13, 1.106, 6.588], [7.315, 1.22, 13.579], [5.07, 1.144, 6.803], [5.334, 5.141, 7.821], [6.334, 9.457, 11.564], [5.687, 8.435, 12.711], [5.871, 2.003, 10.372], [7.791, 5.919, 9.856], [7.746, 10.481, 6.19], [3.649, 1.097, 6.005], [9.071, 6.394, 5.957], [5.016, 4.819, 10.503], [3.4, 4.133, 12.729], [9.815, 1.931, 7.69], [0.899, 1.515, 5.59], [4.222, 3.561, 15.212], [9.45, 4.824, 8.019], [9.256, 0.728, 8.629], [8.181, 7.773, 8.117], [7.981, 8.925, 5.751], [3.915, 6.617, 11.973], [7.418, 2.66, 12.835], [8.751, 1.072, 5.473], [1.773, 9.186, 14.183], [7.218, 8.532, 10.533], [0.975, 2.857, 10.017], [0.652, 9.003, 17.816], [7.135, 9.227, 22.098], [5.227, 7.849, 17.226], [8.885, 6.643, 20.999], [5.383, 1.391, 20.996], [3.456, 5.128, 18.448], [5.383, 6.641, 21.0], [8.984, 3.924, 18.01], [7.101, 5.215, 18.147], [3.645, 9.114, 16.931], [8.816, 2.636, 16.447], [1.832, 6.324, 18.95], [1.882, 0.022, 22.467], [7.145, 1.514, 16.93], [0.138, 5.234, 20.519], [7.022, 3.959, 16.243], [0.134, 9.23, 22.098], [1.883, 6.641, 21.003], [0.131, 10.484, 20.514], [1.966, 0.949, 18.821], [1.953, 3.893, 18.102], [3.632, 10.479, 20.512], [0.134, 3.978, 22.1], [7.135, 2.504, 20.708], [1.882, 2.828, 22.524], [5.22, 4.012, 18.072], [0.294, 4.932, 18.424], [4.078, 1.166, 16.693], [8.907, 6.418, 18.829], [8.885, 8.079, 22.525], [10.428, 1.392, 16.463], [5.383, 0.02, 22.469], [7.154, 0.144, 18.435], [0.135, 7.76, 20.708], [6.979, 6.661, 16.815], [3.569, 6.384, 16.78], [8.882, 0.02, 22.473], [3.795, 0.046, 18.351], [8.885, 1.392, 20.998], [3.634, 9.227, 22.097], [0.173, 0.329, 18.227], [1.884, 8.081, 22.527], [5.365, 1.288, 18.893], [5.967, 8.848, 15.631], [7.136, 10.477, 20.513], [3.633, 7.754, 20.711], [5.954, 1.222, 14.514], [8.926, 1.2, 18.895], [5.585, 9.274, 18.55], [5.402, 2.65, 16.605], [0.134, 2.512, 20.705], [10.055, 6.055, 14.673], [0.117, 5.982, 16.738], [7.135, 7.754, 20.709], [8.881, 5.27, 22.47], [9.673, 7.796, 17.439], [8.177, 6.224, 14.036], [9.39, 7.846, 15.486], [5.384, 2.828, 22.522], [3.63, 5.227, 20.517], [0.35, 1.2, 14.151], [5.362, 6.422, 18.839], [7.132, 5.228, 20.514], [3.633, 2.505, 20.709], [5.382, 5.269, 22.472], [3.633, 3.976, 22.1], [8.886, 2.828, 22.526], [1.881, 1.393, 20.995], [9.414, 4.035, 15.023], [5.384, 8.079, 22.523], [7.134, 3.976, 22.098], [1.884, 5.271, 22.479], [7.466, 7.729, 15.087], [4.229, 6.953, 14.455], [4.414, 10.294, 15.125], [8.699, 1.231, 14.518], [8.437, 9.302, 17.794], [6.641, 3.427, 11.221], [3.238, 9.026, 13.331], [1.797, 2.619, 14.275], [7.333, 4.364, 14.172]]}, "structure_after_r2SCAN": {"cell_angstrom": [10.5, 10.5, 28.0], "elements": "Si O Si Si Si O O O O Si O O Si O O O O O Si O O Si O O Si Si O Si O Si O O O O Si O O Si O Si O O O Si Si O Si Si Si O Si O O O Si O O O O O O O O Si O O O O O Si O O O Hf Hf Hf Hf Hf Hf O Hf O Hf O O O O O Hf Hf O O O O Hf O O O Hf O O O O O Hf O O O O Hf Hf Hf Hf O O O O O O O O Hf O Hf O O O Hf O O O O Hf O O O O Hf O Hf O O Hf O Mg O Tm O O Mg O O Tm", "tags": "111101100011101111100011001001100010010001111001001111000110010000110111121221211111212122211222211112121211212212112211112112211122112222221222111111111", "positions_angstrom": [[0.497, 6.986, 11.256], [1.782, 8.045, 11.036], [4.341, 7.908, 12.908], [2.216, 7.138, 9.708], [8.864, 7.868, 6.632], [7.344, 10.567, 12.362], [1.246, 5.9, 10.224], [5.533, 2.681, 6.97], [7.373, 4.471, 6.33], [2.384, 2.802, 9.185], [0.509, 9.895, 13.341], [9.159, 3.894, 10.604], [4.592, 5.197, 12.03], [10.433, 10.126, 8.86], [5.101, 10.149, 10.765], [9.129, 1.405, 10.087], [9.656, 7.559, 10.517], [3.28, 1.67, 9.974], [8.235, 7.513, 9.739], [9.747, 3.645, 5.681], [7.304, 3.575, 8.774], [9.928, 2.061, 6.061], [6.019, 4.998, 12.671], [1.833, 7.92, 14.819], [4.35, 5.27, 9.09], [6.373, 3.944, 7.48], [2.279, 0.209, 14.79], [0.784, 9.171, 7.848], [3.167, 4.187, 8.97], [2.95, 6.771, 15.178], [10.467, 2.121, 12.294], [6.188, 0.344, 5.951], [8.029, 0.079, 7.796], [1.421, 7.861, 8.534], [10.123, 2.525, 10.795], [2.064, 2.247, 7.722], [4.922, 0.519, 8.303], [2.99, 3.935, 14.269], [10.311, 8.581, 6.711], [8.949, 4.845, 6.462], [3.718, 6.763, 9.169], [2.25, 5.382, 14.727], [0.311, 6.476, 12.74], [8.516, 4.585, 9.298], [4.788, 1.018, 9.859], [1.906, 10.106, 7.165], [2.13, 1.106, 6.588], [7.446, 1.349, 13.422], [5.07, 1.144, 6.803], [5.334, 5.141, 7.821], [6.421, 9.545, 11.495], [5.806, 8.532, 12.661], [5.84, 2.055, 10.337], [7.771, 5.932, 9.844], [7.746, 10.481, 6.19], [3.649, 1.097, 6.005], [9.071, 6.394, 5.957], [5.049, 4.838, 10.485], [3.491, 4.248, 12.719], [9.815, 1.931, 7.69], [0.899, 1.515, 5.59], [4.29, 3.78, 15.242], [9.45, 4.824, 8.019], [9.256, 0.728, 8.629], [8.181, 7.773, 8.117], [7.981, 8.925, 5.751], [4.011, 6.721, 11.882], [7.573, 2.772, 12.652], [8.751, 1.072, 5.473], [1.871, 9.37, 13.988], [7.264, 8.586, 10.475], [0.973, 2.891, 9.975], [0.889, 9.246, 17.544], [7.257, 9.549, 21.863], [5.327, 8.079, 17.004], [9.007, 6.965, 20.764], [5.504, 1.713, 20.762], [3.566, 5.384, 18.251], [5.505, 6.963, 20.765], [9.101, 4.21, 17.898], [7.215, 5.471, 17.965], [3.75, 9.323, 16.721], [8.914, 2.786, 16.455], [1.942, 6.601, 18.732], [2.004, 0.344, 22.233], [7.222, 1.646, 16.712], [0.26, 5.556, 20.285], [7.121, 4.104, 16.202], [0.256, 9.552, 21.864], [2.005, 6.963, 20.769], [0.252, 10.806, 20.28], [2.069, 1.198, 18.597], [2.075, 4.133, 17.952], [3.754, 10.801, 20.278], [0.256, 4.3, 21.866], [7.257, 2.826, 20.474], [2.003, 3.15, 22.289], [5.338, 4.289, 18.017], [0.425, 5.172, 18.248], [4.178, 1.348, 16.462], [9.035, 6.736, 18.607], [9.007, 8.401, 22.291], [10.543, 1.568, 16.299], [5.505, 0.342, 22.234], [7.285, 0.325, 18.211], [0.257, 8.082, 20.474], [7.038, 6.846, 16.582], [3.658, 6.634, 16.631], [9.004, 0.342, 22.238], [3.868, 0.272, 18.104], [9.007, 1.714, 20.764], [3.756, 9.55, 21.862], [0.27, 0.507, 18.046], [2.005, 8.403, 22.292], [5.466, 1.588, 18.624], [6.123, 9.094, 15.46], [7.258, 10.8, 20.278], [3.755, 8.076, 20.476], [6.053, 1.422, 14.28], [9.024, 1.557, 18.615], [5.707, 9.532, 18.325], [5.49, 2.84, 16.64], [0.255, 2.834, 20.471], [10.108, 6.138, 14.574], [0.285, 6.211, 16.568], [7.256, 8.076, 20.475], [9.002, 5.592, 22.236], [9.896, 8.037, 17.217], [8.247, 6.288, 13.918], [9.455, 8.002, 15.314], [5.506, 3.15, 22.288], [3.752, 5.549, 20.282], [0.445, 1.362, 14.089], [5.479, 6.729, 18.64], [7.253, 5.55, 20.28], [3.755, 2.827, 20.475], [5.504, 5.591, 22.238], [3.754, 4.298, 21.866], [9.007, 3.151, 22.291], [2.003, 1.715, 20.76], [9.516, 4.152, 14.985], [5.506, 8.401, 22.289], [7.256, 4.298, 21.864], [2.005, 5.593, 22.245], [7.547, 7.881, 14.851], [4.319, 7.142, 14.35], [4.542, 10.507, 14.878], [8.78, 1.354, 14.407], [8.761, 9.612, 17.726], [6.646, 3.493, 11.121], [3.32, 9.163, 13.122], [1.867, 2.813, 14.257], [7.432, 4.406, 14.086]]}, "notes_on_the_results": {"known_limit": "Where our DFT code holds a lanthanide's 4f shell in the core, it uses pslibrary's PAW files with an added f projector. That projector was set by agreement with VASP, so a repeat in VASP isn't wholly independent. "}, "run_times": ["melt and quench of 2 cells with the learned potential PET-MAD, 64 runs (153 atoms): 1,889 to 3,567 s each on 4 vCPUs (AMD EPYC, Intel Xeon).", "r²SCAN relaxation in our DFT code, 128 runs (153 atoms): 100 to 646 s each on 16 vCPUs (AMD EPYC, Intel Xeon).", "HSE06 single point in our DFT code, 4 runs (153 atoms): 414 to 759 s each on 16 vCPUs (AMD EPYC)."]}